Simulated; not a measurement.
{"formula": "Pb2SnSe3", "space_group": "Immm", "property": "Mössbauer parameters", "of": {"nucleus": "119Sn"}, "method": {"name": "r²SCAN+rVV10", "program": "dft", "known_error": "In our tests its isomer shifts missed 27 measured ones by 0.12 mm/s on average, and its splittings were typically a quarter off, and too large for tin(II)."}, "notes": ["The parameters are for atoms at rest. Velocities are for the γ ray of 23.87 keV. The splitting has the sign of eQVzz, for the excited level's tabulated quadrupole moment Q of −132 mb (Stone, IAEA, INDC(NDS)-0833, 2021).", "The isomer shift is against CaSnO₃ or SnO₂, from the density at the nucleus by a straight line that is fitted to the measured shifts of 27 sites. How well it ranks similar crystals hasn't been tested.", "Spin–orbit coupling is left out, which can move the gradients at and beside Pb and Sn. In our tests it moved some heavy elements' by next to nothing, and Bi's in Bi₂Se₃ by over half.", "The remaining notes are on the crystal's structure and ground state.", "The ground state's two gaps alone don't show whether spin–orbit coupling has inverted the bands.", "Without spin–orbit coupling, the gap in r²SCAN+rVV10 of a compound of Pb, Bi or Po can be far wider than the real one, as it is in PbTe and Bi₂Te₃."], "values": {"sites": {"Sn": {"isomer_shift_mm_per_s": 3.76, "quadrupole_splitting_mm_per_s": -0.02, "Vzz_1e21_V_per_m2": 0.24, "asymmetry": 0.2, "Vzz_axis": "along c"}}}, "structure": {"cell": {"a": 4.306, "b": 6.093, "c": 12.928}, "sites": [["Pb", "4i", 0, 0, 0.3323], ["Sn", "2a", 0, 0, 0], ["Se", "2d", 0.5, 0, 0.5], ["Se", "4j", 0.5, 0, 0.1617]], "relaxed_in": "r²SCAN+rVV10", "starting_structure": "a calculated one from the Alexandria database"}, "ground_state": {"method": "r²SCAN+rVV10", "program": "dft", "energy_above_hull_meV_per_atom": 19, "magnetic_order": "none"}, "notes_on_the_results": {"notes": ["By Löwdin's projections, Sn's valence shell holds 1.90 s and 1.71 p electrons, of which the p orbital along the axis of Vzz holds 0.56 electrons, and the two across it 0.57 each on average. These counts move charge from anions to cations, so they compare only between sites with like neighbours, and to about 0.03 electron. In our tests an imbalance of under 0.2 electron followed the gradient poorly. In a few test crystals an s electron was worth about +3.6 mm/s of shift, and a p electron −0.4."]}, "run_times": {"this_property": ["r²SCAN+rVV10 single point with electric field gradients (6 atoms, 240 k-points): 13 s on 4 vCPUs (AMD EPYC).", "r²SCAN+rVV10 single point (6 atoms, 240 k-points): 11 s on 4 vCPUs (AMD EPYC).", "Together these used 96 vCPU-seconds."]}}